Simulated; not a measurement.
{"formula": "SrC18", "space_group": "P-62m", "property": "surface energy and work function", "of": {"face": "(0 0 0 1)", "terminations": ["6 C, with Sr at 2.52 Å beneath it as cut", "6 C, with 6 C at 3.32 Å and Sr at 5.83 Å beneath it as cut"]}, "method": {"name": "r²SCAN+rVV10 on a slab", "program": "dft", "known_error": "In our r²SCAN tests, work functions were 0.2 eV too low on average and up to 0.7 (37 faces of 16 crystals), and five elements' mean surface energies within 21% of measurement; compounds' are untested."}, "notes": ["The surface stress is rough: in our test on one face of a metal, it went from 0.8 to 1.9 N/m with the mesh and the thickness.", "Layers, chains or molecules can stay where they began, with forces under the limit, so the outer atoms' moves are unsure.", "The cut breaks no bond between nearest neighbours.", "The slab's two sides differ, so its energy and stress are their means, and any pair of numbers is in the order of the terminations.", "The slab is bare and stoichiometric. A learned potential (PET-OMat) chose its cut, and r²SCAN+rVV10 relaxed it from the crystal's own positions, with its middle held. A reconstruction may have been missed, and no other thickness was tried."], "values": {"mean_surface_energy_J_per_m2": 0.22, "cleavage_energy_meV_per_A2": 27.3, "work_function_eV": [3.52, 3.97], "mean_tensile_surface_stress_averaged_over_directions_N_per_m": 0.0, "outer_atoms_move_out_from_slab_middle_A": [{"C": 0.0}, {"C": 0.0}]}, "structure": {"cell": {"a": 4.271, "c": 11.669}, "sites": [["Sr", "1a", 0, 0, 0], ["C", "1b", 0, 0, 0.5], ["C", "2d", "1/3", "2/3", 0.5], ["C", "3g", 0.3333, 0, 0.5], ["C", "6i", 0.333, 0, 0.2159], ["C", "6i", 0.667, 0, 0.2159]], "relaxed_in": "r²SCAN+rVV10", "starting_structure": "a guess, made by putting other elements into another crystal's structure, and relaxing or resizing it with learned potentials", "slab": {"atoms": 19, "thickness_A": 11.7, "surface_cell": {"a": 4.27, "b": 4.27, "gamma": 120.0}}}, "ground_state": {"method": "r²SCAN+rVV10", "program": "dft", "energy_above_hull_meV_per_atom": 5, "magnetic_order": "none"}, "notes_on_the_results": {"notes": ["Another cut of this face gives 0.67 J/m²."]}, "run_times": {"this_property": ["The learned potential PET-OMat, first guess at the structure, which DFT may not use (19 atoms): 13 s on 4 vCPUs (AMD EPYC).", "The learned potential PET-OMat, screening and relaxations of candidate slabs, 2 runs: 4.5 min (at most 112 atoms, 5 faces) and 16 min (at most 200 atoms, 8 faces) on 16 vCPUs (AMD EPYC).", "r²SCAN+rVV10 relaxation in a fixed cell, 2 runs (cell with vacuum): 13 s (19 atoms, 81 k-points, 3 steps) and 66 s (38 atoms, 45 k-points, 6 steps) on 16 vCPUs (Intel Xeon).", "r²SCAN+rVV10 single point, 4 runs: from 12 s (19 atoms, 169 k-points, cell with vacuum) to 1.9 min (38 atoms, 624 k-points) on 16 vCPUs (Intel Xeon), summing to 3.6 min.", "Together these used 6.7 vCPU-hours.", "These runs were for 2 cuts of its faces together."]}}